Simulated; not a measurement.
{"formula": "HgS", "space_group": "Fddd", "property": "orbital make-up of the electronic states", "method": {"name": "r²SCAN+rVV10, with Löwdin's projections of the states", "program": "our DFT code", "known_error": "In our tests on 61 crystals, our DFT code and VASP agreed within 0.05 eV on a centre and 1 point on a share nine times in ten, but another choice of orbitals often changes a share by 10 to 60% of itself, and typically moves a centre by 0.1 eV, or by 0.3 for an early metal's d and 0.7 for a metal's p."}, "notes": ["Our DFT code projects the states on free atoms' orbitals, made orthogonal by Löwdin's method, and our own script averages over energy, so counts and shares are approximate.", "A shell's centre is the mean energy of the middle 80% of its filled states, over all its element's atoms, and its marks are the means around their 10% and 90% points. Its count includes its share of the bonds, so a formally empty shell has one too.", "Energies are from the valence-band top, and states are counted down to −17 eV. A shell may have gaps between its marks, so its centre is a mean and needn't be a level. Weight in a distant band can pull a mark far out, and the centre too.", "The shares of the highest filled and the lowest empty state are means over any states that are degenerate with them. Those within 0.3 eV can differ, since a flatter band nearby can outweigh that state.", "These states are calculated without spin–orbit coupling, which would split Hg 5d.", "The remaining notes are on the crystal's structure and ground state.", "Without spin–orbit coupling, a narrow gap in r²SCAN+rVV10 of a compound of Sb, Te, Hg or Tl can be too wide as well as too narrow."], "caution": "Some of these results are doubtful; see the notes after them.", "structure": {"origin_choice": 2, "cell": {"a": 7.833, "b": 11.19, "c": 12.353}, "sites": [["Hg", "16f", 0.125, 0.3351, 0.125], ["S", "16g", 0.125, 0.125, 0.2716]], "relaxed_in": "r²SCAN+rVV10", "starting_structure": "a calculated one from the Alexandria database"}, "values": {"filled_shells": {"Hg 5d": {"electrons_per_atom": 9.9, "centre_eV": -6.83, "lower_mark_eV": -7.7, "upper_mark_eV": -5.9}, "S 3p": {"electrons_per_atom": 5.0, "centre_eV": -2.72, "lower_mark_eV": -6.6, "upper_mark_eV": -0.9}}, "shares_within_0.3_eV_of_the_valence_band_top_percent": {"S 3p": 87, "Hg 5d": 7, "the rest": 6}, "shares_within_0.3_eV_of_the_conduction_band_bottom_percent": {"S 3p": 31, "Hg 5d": 7, "the rest": 62}, "shares_of_the_highest_filled_state_percent": {"S 3p": 86, "Hg 5d": 7, "the rest": 7}, "shares_of_the_lowest_empty_state_percent": {"S 3p": 23, "Hg 5d": 8, "the rest": 69}}, "ground_state": {"method": "r²SCAN+rVV10", "program": "our DFT code", "energy_above_hull_meV_per_atom": 206, "magnetic_order": "none"}, "notes_on_the_results": {"notes": ["The rest of the states lies in shells that aren't named, such as most elements' outer s, or in no orbital, as between the atoms. At the conduction-band bottom it is so large that the named shells are a poor description. Most metals' empty p shells aren't projected on, so their neighbours' counts and shares take in part of that weight.", "The remaining notes are on the crystal's structure and ground state.", "The crystal lies 206 meV per atom above another structure of this formula, a measured one (COD 9012082) in space group P3_221."]}, "run_times": {"this_property": ["Our DFT code, r²SCAN+rVV10 single point with density of states (8 atoms, 5×5×5 k-mesh, 10×10×10 k-mesh for the density of states): 19 s on 16 vCPUs (AMD EPYC)."]}}